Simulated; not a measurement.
{"formula": "Ba2Zn3InGe4", "space_group": "P-4m2", "property": "Bader charges", "method": {"name": "r²SCAN, with Bader's analysis of the density", "program": "our DFT code", "known_error": "In our tests on over 100 crystals, our DFT code's and VASP's mean charges of an element differed by 0.01 e in the median, and by about 0.3 e at most, in perchlorates, where our DFT code's match a calculation with all the electrons."}, "notes": ["Sites are numbered by element in the order of the structure's list, and are given only where an element's atoms differ by 0.05 e or more.", "A Bader charge is not an oxidation state: in a salt it's usually smaller, and in an alloy it also counts how the atoms share the space.", "Our own script averages the atoms' charges, and gives any maximum of the density on a bond between two like atoms of a non-metal or metalloid to those atoms.", "Electrons between the atoms, as in an electride, count as an atom's unless the density has a maximum there."], "structure": {"cell": {"a": 4.603, "c": 10.76}, "sites": [["Ba", "2g", 0, 0.5, 0.2595], ["Zn", "1a", 0, 0, 0], ["Zn", "2g", 0, 0.5, 0.6193], ["In", "1b", 0.5, 0.5, 0], ["Ge", "1c", 0.5, 0.5, 0.5], ["Ge", "1d", 0, 0, 0.5], ["Ge", "2g", 0, 0.5, 0.8591]], "relaxed_in": "r²SCAN", "starting_structure": "a calculated one from the Alexandria database"}, "values": {"mean_charges_e": {"Ba": 1.25, "Zn": 0.09, "In": 0.25, "Ge": -0.76}, "charges_of_unlike_sites_e": {"Ge1": -0.6, "Ge2": -0.59, "Ge3": -0.92}, "mean_basin_volumes_Å3": {"Ba": 26.1, "Zn": 17.3, "In": 22.6, "Ge": 25.3}}, "ground_state": {"method": "r²SCAN", "program": "our DFT code", "energy_above_hull_meV_per_atom": 19, "magnetic_order": "none"}, "run_times": {"this_property": ["Our DFT code, r²SCAN single point with Bader charges (10 atoms, 384 k-points): 36 s on 4 vCPUs (AMD EPYC)."]}}